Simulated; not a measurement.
{"formula": "MgRh2Ir", "space_group": "Imm2", "property": "plasma frequency and Fermi velocity", "method": {"name": "r²SCAN", "program": "The DFT code and BoltzTraP2 26.3.1", "known_error": "In our tests on 28 metals, its plasma frequencies missed the measured ones by 13% in the median and were mostly too high, most of all in the magnets Fe and FeSn, at 1.7 and 2.6 times the measured."}, "notes": ["BoltzTraP2 interpolated the bands from 560 irreducible k-points. The sums over the Fermi surface are at 300 K, without spin–orbit coupling. The plasma frequency is Drude's, unscreened. All electrons are taken to have one mean free path λ, which isn't calculated. Correlations that make electrons heavier are left out."], "structure": {"cell": {"a": 2.746, "b": 8.715, "c": 4.752}, "sites": [["Mg", "2a", 0, 0, 0], ["Rh", "4d", 0, 0.2449, 0.3238], ["Ir", "2b", 0, 0.5, 0.0134]], "relaxed_in": "r²SCAN", "starting_structure": "a calculated one from the Open Quantum Materials Database"}, "values": {"plasma_frequency_eV": 5.61, "rms_fermi_velocity_1e5_m_per_s": 5.55, "resistivity_times_mean_free_path_1e-16_ohm_m2": 9.14, "lowest_plasma_frequency_eV": 3.72, "highest_plasma_frequency_eV": 7.31, "resistivity_times_mean_free_path_along_best_axis_1e-16_ohm_m2": 5.75, "resistivity_times_mean_free_path_along_worst_axis_1e-16_ohm_m2": 19.7}, "ground_state": {"method": "r²SCAN", "program": "dft", "energy_above_hull_meV_per_atom": 7, "magnetic_order": "none"}, "notes_on_the_results": {"notes": ["The plasma frequency is 7.31 eV along a, 5.20 along c and 3.72 along b, with a root mean square of 5.61. On their own k-mesh, these sums have 0.55 states per eV and atom at the Fermi level.", "The resistivity times λ is 5.75 × 10⁻¹⁶ Ω m² along a, 9.66 along c and 19.7 along b, with a harmonic mean of 9.14."]}, "run_times": {"this_property": ["r²SCAN single point with band energies, 3 runs (4 atoms, 768 k-points): from 21 s (bands at 320 k-points) to 24 s (bands at 560 k-points) on 4 vCPUs (AMD EPYC), summing to 67 s.", "BoltzTraP2, band interpolation and Boltzmann transport, 2 runs (4 atoms, 6 bands): 9 s (560 irreducible k-points) and 10 s (221 irreducible k-points) on 4 vCPUs (AMD EPYC).", "Together these used 5.7 vCPU-minutes."]}}